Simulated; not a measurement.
{"formula": "Pb2SmAl3O8", "space_group": "Pn-3m", "property": "point defect", "of": {"defect": "N on O's site", "site": ["O", "8e", 0.1404, 0.1404, 0.1404]}, "method": {"name": "r²SCAN supercell at one k-point, searched from several starting structures in PBEsol, corrected for its size, and set against HSE06's band edges", "program": "VASP 6.6.1, with our DFT code for the band edges and the permittivity, and pydefect 0.10.1 for the correction", "known_error": "Twenty-four acceptors' levels were 0.26 eV from measured ones on average, and mostly too deep; formation energies were 0.5 eV off for Schottky and Frenkel pairs, nearly all in halides, and a like calculation of neutral oxygen vacancies was 0.8 eV off."}, "notes": ["The remaining notes are on the crystal's structure and ground state.", "Sm is calculated as trivalent, with its 4f electrons held in the core, so their moment and levels are left out. Its PAW file is pslibrary's, regenerated with an added f projector that was set by agreement with VASP.", "Sm's empty 4f level may really lie below the conduction band, and narrow the gap.", "The gap in r²SCAN is usually too narrow, unless a real 4f level lies inside it.", "With spin–orbit coupling a gap in r²SCAN is usually too narrow, so it needn't be nearer the real one than the gap without.", "The ground state's values with spin–orbit coupling are our DFT code's without it, plus the changes that VASP finds in r²SCAN, since our DFT code can't add it with our PAW files that hold 4f electrons in the core."], "caution": "Some of these results are doubtful; see the notes after them.", "structure": {"origin_choice": 2, "cell": {"a": 9.506}, "sites": [["Pb", "8e", 0.3832, 0.3832, 0.3832], ["Sm", "4b", 0, 0, 0], ["Al", "12f", 0.5, 0.25, 0.75], ["O", "8e", 0.1404, 0.1404, 0.1404], ["O", "24k", 0.0928, 0.0928, 0.7642]], "relaxed_in": "r²SCAN", "starting_structure": "a measured one from the Crystallography Open Database"}, "values": {"stable_charges": null, "transition_levels": null, "formation_energy_with_fermi_level_at_valence_band_top_eV": null, "formation_energy_with_fermi_level_in_mid_gap_eV": null}, "ground_state": {"method": "r²SCAN", "program": "our DFT code", "energy_above_hull_meV_per_atom": 18, "magnetic_order_without_4f_moments": "none"}, "notes_on_the_results": {"notes": ["Charges from +3 to −1 were calculated, in a supercell of 56 atoms whose images lie 9.5 Å apart. There, at one mean-value k-point, away from Γ, VASP relaxed 18 defect structures with PBEsol, and then, with r²SCAN, the best at each charge that the defect held. A relaxation stops, often at its first step in the second functional, once it is predicted to gain under 4 meV more in the first or 8 meV in the second, and that gain is counted. One that runs out of steps may have up to 50 meV left. The size correction (after Kumagai and Oba) uses a static permittivity of 14.6. Of two sites it is on the one that is lowest at a charge of −1, by 0.41 eV in PBEsol. Its other charges were started only there, and on another site its levels may differ.", "The band edges are HSE06's, by our DFT code, 4.1 eV apart. Aligned by the mean electrostatic potential, HSE06's valence-band top lies 0.47 eV below r²SCAN's, and its conduction-band bottom 0.24 eV above r²SCAN's, whose gap is 3.37 eV with the supercell's settings. These values leave out spin–orbit coupling, which narrows the ground state's gap by 0.46 eV. The 4f electrons of Sm are held in the core, so any band edge, level or trapping that they would bring is left out. Unless it is said below, a deep level stays put while those edges move, so its depth changes by that edge's shift.", "The defect's levels aren't settled, since at a charge of +2 the whole cell rearranged. Started from the same rearrangement, the perfect supercell falls by 0.12 eV in PBEsol, so at the search's rough settings the crystal itself isn't stable.", "The study goes on without counting those runs of the defect, so none of the numbers below is settled. As the Fermi level rises through the gap, the defect's charge goes from +3 to 0, then −1. (+3/0) lies 1.50 eV above the valence-band top and 2.57 eV below the conduction-band bottom. It takes more than one electron at once (negative U), and there the charge +2 lies 0.36 eV higher and +1 lies 0.66 eV higher. (0/−1) lies 1.59 eV above the valence-band top and 2.48 eV below the conduction-band bottom.", "At a charge of −1, it has 3 Pb at 2.26 Å and 1 Sm at 2.32 Å, where O had 1 Sm at 2.31 Å and 3 Pb at 2.33 Å. At a charge of 0, with one unpaired electron and 71% of the atoms' spin on one N, it has 3 Pb at 2.35 Å, 1 Sm at 2.39 Å and 1 O at 2.87 Å, where O had 1 Sm at 2.31 Å, 3 Pb at 2.33 Å and 1 O at 2.95 Å. At a charge of +3, with two unpaired electrons and 92% of the atoms' spin on one N and one O, it has 1 O at 1.25 Å, where O had 1 Sm at 2.31 Å and 3 Pb at 2.33 Å (of which 3 Pb are now 2.76 to 3.61 Å away and 1 Sm is now 2.71 Å away), and lies 1.0 Å off the site, and one O atom has moved 1.3 Å towards the defect's site.", "Formation energy, not settled: 3.09 eV with the Fermi level in mid-gap (−0.97 eV at the valence-band top and 1.06 eV at the conduction-band bottom), under the conditions of growth that favour the defect most, with chemical potentials, counted from the elements at 0 K, of −1.03 eV for N and −2.50 eV for O, in equilibrium with N₂ gas at 1000 K and 1 bar, elemental Pb and solid PbO from the Materials Project. Where the energy is below zero, the defect would form until it had moved the Fermi level. These energies put the crystal 18 meV per atom above its competing phases of other formulas, which is within the functional's error, so it is taken as level with them, which narrows the chemical potentials' range or fixes them.", "At a charge of 0 the defect can capture an electron from the conduction-band bottom, which frees 2.48 eV. Its luminescence isn't settled, since its levels aren't, so these numbers are only for information. The atoms then move, by 3.5 amu^½ Å in mass-weighted distance, and give 0.96 eV to phonons, so the emission peaks at 1.52 eV. Of that relaxation, 0.38 eV is the correction for the cell's size, mostly for the ions' polarisation beyond it. The motion and its forces are only those within the cell. By the forces that set off that motion, the phonons' mean energy is 40 meV, and so the Huang–Rhys factor is 24. That makes the band 0.46 eV wide at half its height in the cold, and 0.57 eV at 300 K. The two states' parabolas cross 0.60 eV up, which is the classical barrier to capture without light. Any error in HSE06's gap passes into these energies.", "At a charge of +3 and +2 at least one starting structure didn't settle, or rearranged the whole cell, and is left out.", "These further numbers aren't settled. Another state at a charge of +2 isn't counted, since the whole cell rearranged. If it is counted, then by r²SCAN's own states, at +3, +2, +1, 0 and −1, the uncounted state at a charge of +2 misses being stable by 0.04 eV. A rearranged cell's energy may include the 0.12 eV that the perfect supercell gains too.", "No charge more positive than +3 was calculated, though it may reach one, so a level may be missing, and the formation energy too high. Each charge's spin was chosen at a k-point that splits degenerate levels, and in PBEsol unless another came close there, so a higher one may be the true one. Only the nearest neighbours are listed, so longer bonds may be left out.", "The remaining notes are on the crystal's structure and ground state.", "The ground state's band edges weren't searched for again with spin–orbit coupling, so its gap with that may be too wide."]}, "run_times": {"this_property": ["Our DFT code, r²SCAN single point (56 atoms, 3×3×3 k-mesh): 30 s on 4 vCPUs (Intel Xeon).", "Our DFT code, HSE06 single point with band energies (56 atoms, 2×2×2 k-mesh, bands at 1 k-point): 3.1 min on 32 vCPUs (Intel Xeon).", "Our DFT code, r²SCAN single point with band energies (56 atoms, 3×3×3 k-mesh, bands at 4 k-points): 13 s on 16 vCPUs (Intel Xeon).", "Our DFT code, r²SCAN DFPT Γ-point phonons, permittivity and Born charges with their ground state (56 atoms, 3×3×3 k-mesh): 25 min on 16 vCPUs (AMD EPYC).", "pydefect, finite-size charge corrections, 22 runs: 1 to 3 s each on 4 vCPUs (AMD EPYC), summing to 48 s.", "Its runs, timed or not, include those on the perfect crystal, and any on an element, but not those behind its hull of competing phases."]}}